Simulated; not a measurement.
{"material": "amorphous Si₀.₇Ho₀.₃O₁.₈₅ on GaN", "family": "amorphous insulators on GaN and silicon carbide", "design": {"channel": "GaN", "host": "Si", "guest": "Ho", "share": 0.3, "nitrogen": 0}, "what": "one cell of amorphous Si₀.₇Ho₀.₃O₁.₈₅", "formula": "Ho12O74Si28", "method": "Quenched from the melt with the learned potential PET-MAD, which also gave the vibrations, and relaxed with its cell in r²SCAN (our DFT code). The gap with vibrations is from one snapshot, so its difference from the gap at rest is noisy. A gap is at Γ. It passes over one filled level for every 20 anions, and up to as many empty ones that are spread over fewer than ten atoms. The optical permittivity is from r²SCAN in VASP.", "check_against_measurements": {"summary": "Barriers for holes were compared with 18 photoemission values from three groups, mostly of simple oxides on GaN. A change of insulator within one group's values was 0.63 eV off, against 1.03 eV for predicting no change, but among the metal oxides alone it was hardly better than predicting no change. Barriers for electrons failed the same check (1.6 eV off, no better than no change), and oxynitrides, the interface's own dipole and the other properties are unchecked.", "properties": {"barrier for holes": {"bar": "missed, with an error in a change of 0.63 eV, where 0.5 was allowed and predicting no change gives 1.03", "least_change_taken_as_resolved": "0.65 eV"}}, "failed": {"barrier for electrons": "an error in a change of 1.63 eV, against a bar of 0.50 and 1.60 for predicting no change"}}, "known_limit": "Against 12 measured cases on GaN and SiC, ten of this method's conduction edges were within about 0.8 eV, as often high as low. MgO's was about 3 eV too low, and that of an oxide of Al and Ti 1.5 eV too high. So a change in the barrier for electrons between insulators was no better than predicting none. Where our DFT code holds a lanthanide's 4f shell in the core, it uses pslibrary's PAW files with an added f projector. That projector was set by agreement with VASP, so a repeat in VASP isn't wholly independent.", "caveats": ["The learned potential treated Ho as Y. DFT has Ho with its 4f shell in the core, so the edges leave out any 4f levels.", "By our own rule, a cell is partly crystallised if its cations' strongest Bragg peak is over half a perfect crystal's. Glassy ones have 0.15 to 0.4 of it, and some lie between.", "The hybrid's gaps of these glasses can miss those of real films by about 2 eV either way. Silica's is 9.9 eV against a measured 8.9 (Afanas'ev and Stesmans, 2000), and MgO's barriers on GaN are 2.3 eV for holes and 0.1 for electrons, against a measured 1.2 and 2.8 (Supardan and colleagues, 2019)."], "quench_ps": 13.8, "partly_crystallised": false, "density_g_cm3": 4.094, "optical_permittivity_zz": 2.623, "gap_ev": {"r2scan": 4.972, "hse06": 6.078, "dielectric_dependent_pbe0": 8.136, "dielectric_dependent_pbe0_with_vibrations": 7.845}, "cations": {"Ho": {"anions_around": 6.75, "median_bond_angstrom": 2.31}, "Si": {"anions_around": 4.0, "median_bond_angstrom": 1.627}}, "largest_force_left_ev_angstrom": 0.03, "structure_from_learned_potential": {"lattice_angstrom": [[11.817, 0.0, 0.0], [0.0, 11.817, 0.0], [0.0, 0.0, 11.817]], "sites_fractional": [["Ho", 0.4499, 0.4186, 0.7339], ["O", 0.2996, 0.1181, 0.8771], ["O", 0.1397, 0.5022, 0.9333], ["O", 0.1173, 0.2003, 0.6723], ["O", 0.1409, 0.4209, 0.6578], ["O", 0.7647, 0.9212, 0.1529], ["Ho", 0.9773, 0.9967, 0.1138], ["Ho", 0.6985, 0.896, 0.5768], ["O", 0.4216, 0.4414, 0.5286], ["Si", 0.8754, 0.7275, 0.4701], ["O", 0.6457, 0.7132, 0.6268], ["O", 0.0468, 0.4443, 0.425], ["Si", 0.5092, 0.1954, 0.1572], ["Si", 0.2432, 0.9008, 0.0261], ["O", 0.3813, 0.7385, 0.207], ["O", 0.9466, 0.5209, 0.775], ["O", 0.766, 0.8723, 0.753], ["Si", 0.9691, 0.9678, 0.4947], ["O", 0.7445, 0.0637, 0.6546], ["O", 0.0804, 0.9057, 0.4497], ["Si", 0.2848, 0.4725, 0.2285], ["Ho", 0.6821, 0.4425, 0.2225], ["O", 0.7529, 0.7134, 0.4108], ["O", 0.1833, 0.7833, 0.3024], ["Ho", 0.5428, 0.5986, 0.9331], ["Si", 0.5204, 0.7246, 0.6851], ["O", 0.2176, 0.5899, 0.2251], ["O", 0.8538, 0.2621, 0.4572], ["O", 0.7961, 0.7121, 0.0667], ["O", 0.6598, 0.0011, 0.3416], ["O", 0.5359, 0.1481, 0.6951], ["O", 0.0398, 0.2346, 0.3386], ["O", 0.6052, 0.0944, 0.143], ["O", 0.628, 0.4496, 0.8053], ["Si", 0.0663, 0.0797, 0.7094], ["Si", 0.4401, 0.5359, 0.4323], ["O", 0.4542, 0.1839, 0.2846], ["O", 0.8065, 0.4444, 0.5726], ["O", 0.3624, 0.9245, 0.0925], ["Si", 0.6265, 0.6738, 0.3688], ["Si", 0.2457, 0.7221, 0.2], ["O", 0.8303, 0.1088, 0.0228], ["Si", 0.4529, 0.8223, 0.1221], ["O", 0.4063, 0.1758, 0.0645], ["O", 0.148, 0.9985, 0.0383], ["O", 0.2592, 0.3092, 0.9452], ["Si", 0.3718, 0.2206, 0.94], ["Ho", 0.3855, 0.2847, 0.4344], ["O", 0.9008, 0.8952, 0.9803], ["O", 0.5457, 0.8915, 0.1974], ["Ho", 0.4757, 0.0032, 0.3747], ["Si", 0.2872, 0.998, 0.8056], ["Si", 0.1981, 0.3042, 0.6276], ["Si", 0.7487, 0.3423, 0.4999], ["O", 0.6735, 0.2748, 0.5954], ["Si", 0.6734, 0.8124, 0.833], ["O", 0.9206, 0.5419, 0.987], ["O", 0.9215, 0.0598, 0.4087], ["Si", 0.6718, 0.1738, 0.6882], ["Si", 0.4597, 0.0625, 0.621], ["Ho", 0.6616, 0.3285, 0.9455], ["O", 0.6903, 0.5157, 0.0273], ["Si", 0.0604, 0.8199, 0.3416], ["O", 0.5456, 0.7823, 0.4085], ["O", 0.3097, 0.4501, 0.0966], ["O", 0.8476, 0.1745, 0.2402], ["O", 0.4753, 0.2835, 0.8805], ["O", 0.3274, 0.2908, 0.6641], ["O", 0.3522, 0.8818, 0.4182], ["O", 0.6961, 0.6798, 0.8546], ["O", 0.9922, 0.0976, 0.8232], ["O", 0.5706, 0.5727, 0.4484], ["O", 0.6195, 0.6221, 0.2462], ["O", 0.3808, 0.9954, 0.7088], ["O", 0.4002, 0.4677, 0.312], ["O", 0.5674, 0.3147, 0.1241], ["Si", 0.001, 0.4768, 0.8959], ["O", 0.4981, 0.7481, 0.0202], ["O", 0.4251, 0.7691, 0.5998], ["Si", 0.867, 0.2131, 0.1052], ["Si", 0.6535, 0.9808, 0.2081], ["O", 0.8722, 0.8669, 0.5045], ["O", 0.8357, 0.5293, 0.1944], ["O", 0.796, 0.3233, 0.0799], ["O", 0.7164, 0.1999, 0.8165], ["O", 0.2023, 0.7772, 0.0793], ["O", 0.4013, 0.1227, 0.5113], ["O", 0.4841, 0.609, 0.7445], ["O", 0.9981, 0.3411, 0.9013], ["O", 0.986, 0.0216, 0.6174], ["O", 0.1678, 0.9959, 0.7405], ["O", 0.8876, 0.6571, 0.5845], ["Ho", 0.9904, 0.4971, 0.5893], ["Si", 0.2638, 0.4511, 0.9643], ["O", 0.9857, 0.7129, 0.3912], ["O", 0.6724, 0.3688, 0.3918], ["O", 0.6873, 0.8836, 0.9517], ["O", 0.2135, 0.3677, 0.285], ["Si", 0.9123, 0.187, 0.3609], ["O", 0.5456, 0.8252, 0.7807], ["Si", 0.8155, 0.5741, 0.0695], ["Ho", 0.7538, 0.5694, 0.7123], ["Si", 0.7894, 0.8432, 0.0396], ["Ho", 0.818, 0.0344, 0.8496], ["O", 0.3619, 0.6479, 0.4318], ["O", 0.0057, 0.1958, 0.0976], ["O", 0.2832, 0.8934, 0.8929], ["O", 0.2008, 0.2885, 0.4832], ["Ho", 0.0968, 0.2023, 0.943], ["O", 0.3694, 0.4975, 0.8925], ["O", 0.5392, 0.9745, 0.5532], ["Si", 0.1153, 0.3403, 0.381], ["Si", 0.414, 0.7728, 0.4631], ["O", 0.992, 0.8826, 0.2456]]}, "structure_after_r2scan": {"lattice_angstrom": [[11.649, 0.057, -0.291], [0.057, 11.913, 0.147], [-0.291, 0.147, 11.552]], "sites_fractional": [["Ho", 0.447, 0.4173, 0.7306], ["O", 0.291, 0.1159, 0.882], ["O", 0.1417, 0.5049, 0.9363], ["O", 0.1108, 0.2164, 0.7], ["O", 0.1485, 0.4323, 0.6633], ["O", 0.7652, 0.911, 0.1655], ["Ho", 0.9788, 0.992, 0.1212], ["Ho", 0.6952, 0.9033, 0.562], ["O", 0.4276, 0.4347, 0.5291], ["Si", 0.8768, 0.7439, 0.4833], ["O", 0.6383, 0.7235, 0.6274], ["O", 0.0532, 0.4638, 0.4241], ["Si", 0.5125, 0.1947, 0.1679], ["Si", 0.2378, 0.8987, 0.0246], ["O", 0.3783, 0.731, 0.2132], ["O", 0.9447, 0.5241, 0.7738], ["O", 0.7496, 0.879, 0.7529], ["Si", 0.9768, 0.9812, 0.4725], ["O", 0.7436, 0.0662, 0.6463], ["O", 0.0874, 0.9079, 0.4429], ["Si", 0.2942, 0.4693, 0.2282], ["Ho", 0.6635, 0.4523, 0.228], ["O", 0.7528, 0.7295, 0.4171], ["O", 0.1811, 0.7574, 0.3116], ["Ho", 0.5405, 0.6036, 0.9213], ["Si", 0.5116, 0.7243, 0.681], ["O", 0.2173, 0.5803, 0.21], ["O", 0.8666, 0.2578, 0.4599], ["O", 0.8023, 0.7011, 0.0794], ["O", 0.6624, 0.9803, 0.3625], ["O", 0.5364, 0.1712, 0.6568], ["O", 0.0362, 0.2607, 0.3209], ["O", 0.5984, 0.0835, 0.1684], ["O", 0.627, 0.4477, 0.7976], ["Si", 0.0633, 0.0884, 0.7012], ["Si", 0.4493, 0.5335, 0.4359], ["O", 0.4539, 0.1915, 0.2948], ["O", 0.8302, 0.4572, 0.5604], ["O", 0.3623, 0.9164, 0.0921], ["Si", 0.6265, 0.6791, 0.3774], ["Si", 0.2411, 0.7138, 0.1996], ["O", 0.8257, 0.0967, 0.0304], ["Si", 0.4519, 0.8111, 0.1271], ["O", 0.4074, 0.1752, 0.0695], ["O", 0.144, 0.9968, 0.0399], ["O", 0.2567, 0.3076, 0.9385], ["Si", 0.3692, 0.2179, 0.9395], ["Ho", 0.3704, 0.2812, 0.4442], ["O", 0.8992, 0.8888, 0.991], ["O", 0.5477, 0.8784, 0.2048], ["Ho", 0.4672, 0.0059, 0.3703], ["Si", 0.2868, 0.0018, 0.8032], ["Si", 0.1921, 0.3099, 0.6372], ["Si", 0.7695, 0.3484, 0.501], ["O", 0.7078, 0.2901, 0.6104], ["Si", 0.6721, 0.804, 0.8345], ["O", 0.9202, 0.5349, 0.9915], ["O", 0.9381, 0.067, 0.3665], ["Si", 0.6769, 0.1779, 0.6815], ["Si", 0.4538, 0.0683, 0.617], ["Ho", 0.6555, 0.3259, 0.9396], ["O", 0.682, 0.5144, 0.0279], ["Si", 0.063, 0.8084, 0.3478], ["O", 0.5407, 0.7815, 0.4148], ["O", 0.3164, 0.4331, 0.0991], ["O", 0.8332, 0.21, 0.2296], ["O", 0.4716, 0.275, 0.8752], ["O", 0.3264, 0.2864, 0.6615], ["O", 0.3459, 0.8811, 0.399], ["O", 0.7069, 0.6729, 0.8525], ["O", 0.9883, 0.0831, 0.8156], ["O", 0.581, 0.5726, 0.4584], ["O", 0.6182, 0.6306, 0.2521], ["O", 0.3975, 0.0083, 0.7268], ["O", 0.417, 0.4735, 0.3076], ["O", 0.5789, 0.3062, 0.128], ["Si", 0.0012, 0.4753, 0.8984], ["O", 0.4925, 0.7347, 0.0271], ["O", 0.4111, 0.7804, 0.5978], ["Si", 0.8687, 0.2122, 0.092], ["Si", 0.6547, 0.9655, 0.224], ["O", 0.8784, 0.8845, 0.4986], ["O", 0.8299, 0.5076, 0.2], ["O", 0.8148, 0.3204, 0.0308], ["O", 0.7061, 0.1867, 0.8205], ["O", 0.194, 0.7772, 0.0789], ["O", 0.3741, 0.1114, 0.5049], ["O", 0.4761, 0.6029, 0.7281], ["O", 0.0066, 0.3411, 0.8989], ["O", 0.9929, 0.0552, 0.5854], ["O", 0.1741, 0.0069, 0.7164], ["O", 0.8823, 0.6779, 0.6044], ["Ho", 0.0035, 0.5264, 0.5876], ["Si", 0.2665, 0.4461, 0.9628], ["O", 0.992, 0.7107, 0.4193], ["O", 0.6805, 0.3714, 0.3942], ["O", 0.6845, 0.8685, 0.9586], ["O", 0.2284, 0.3725, 0.3043], ["Si", 0.9143, 0.2029, 0.3463], ["O", 0.5339, 0.8013, 0.7975], ["Si", 0.814, 0.5625, 0.0728], ["Ho", 0.7561, 0.5669, 0.7085], ["Si", 0.791, 0.8323, 0.0524], ["Ho", 0.8124, 0.0274, 0.8531], ["O", 0.3653, 0.6426, 0.4365], ["O", 0.0079, 0.1839, 0.0951], ["O", 0.2709, 0.8942, 0.888], ["O", 0.1827, 0.2865, 0.4933], ["Ho", 0.0959, 0.1956, 0.9367], ["O", 0.3729, 0.4933, 0.893], ["O", 0.5305, 0.9771, 0.5536], ["Si", 0.1124, 0.3551, 0.3834], ["Si", 0.4061, 0.7732, 0.4572], ["O", 0.9874, 0.8592, 0.2428]]}, "run_times": ["r²SCAN and HSE06 on the channel's crystal in our DFT code (4 atoms): 11 s on 16 vCPUs (Intel Xeon).", "melt, quench and vibrations of the glass with PET-MAD, 6 runs (114 atoms): 1,840 to 2,635 s each on 4 vCPUs (AMD EPYC).", "r²SCAN relaxation of the glass in our DFT code, 6 runs (114 atoms): 258 to 457 s each on 16 vCPUs (Intel Xeon).", "levels of the glass in our DFT code, once with HSE06 and twice with dielectric-dependent PBE0, 6 runs (114 atoms): 359 to 662 s each on 16 vCPUs (Intel Xeon).", "melt and quench of the insulator on the channel with PET-MAD, 10 runs (291 atoms): 705 to 2,566 s each on 16 vCPUs (AMD EPYC, Intel Xeon).", "r²SCAN relaxation of the stack in our DFT code, 10 runs (381 atoms): 443 to 1,013 s each on 16 vCPUs (Intel Xeon)."]}